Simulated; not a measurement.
{"formula": "CsGeI2Br", "space_group": "Cm", "property": "electric field gradients and quadrupole couplings", "method": {"name": "r²SCAN+rVV10", "program": "dft", "known_error": "In our tests on 74 crystals, 83 quadrupole couplings of various elements lay typically 10% from the measured ones, and within 25% four times in five, though small ones can be far off."}, "notes": ["The gradients are for atoms at rest. Vzz is the tensor's principal value of largest size. A coupling is the size of eQVzz/h, for the isotope's tabulated quadrupole moment Q (Stone, IAEA, INDC(NDS)-0833, 2021).", "Spin–orbit coupling is left out, which can move the gradients at and beside I. In our tests it moved some heavy elements' by next to nothing, and Bi's in Bi₂Se₃ by over half."], "caution": "The crystal's structure or ground state is in some doubt; see the notes after the results.", "structure": {"cell": {"a": 8.446, "b": 8.316, "c": 5.646, "beta": 91.41}, "sites": [["Cs", "2a", 0, 0, 0], ["Ge", "2a", 0.4758, 0, 0.5437], ["I", "4b", 0.2534, 0.2488, 0.4981], ["Br", "2a", 0.4957, 0, 0.9856]], "relaxed_in": "r²SCAN+rVV10", "starting_structure": "a calculated one, made by putting other elements into a structure from the Materials Project or the Crystallography Open Database and relaxing it with the learned potential PET-OMat"}, "values": {"sites": {"Cs": {"Vzz_1e21_V_per_m2": -1.1, "asymmetry": 0.57, "isotope": "133Cs", "quadrupole_coupling_size_MHz": 0.091, "highest_NQR_line_MHz": 0.019}, "Ge": {"Vzz_1e21_V_per_m2": -2.16, "asymmetry": 0.01, "isotope": "73Ge", "quadrupole_coupling_size_MHz": 10.2, "highest_NQR_line_MHz": 1.7}, "I": {"Vzz_1e21_V_per_m2": 44.3, "asymmetry": 0.03, "isotope": "127I", "quadrupole_coupling_size_MHz": 737, "highest_NQR_line_MHz": 221}, "Br": {"Vzz_1e21_V_per_m2": 32.0, "asymmetry": 0.0, "Vzz_axis": "towards a neighbouring Ge", "isotope": "79Br", "quadrupole_coupling_size_MHz": 239, "highest_NQR_line_MHz": 119}}}, "ground_state": {"method": "r²SCAN+rVV10", "program": "dft", "energy_above_hull_meV_per_atom": 4, "magnetic_order": "none"}, "notes_on_the_results": {"notes": ["By Löwdin's projections, Br's p orbital along the axis of Vzz holds 1.55 electrons, and the two across it 1.89 each on average. These counts move charge from anions to cations, so they compare only between sites with like neighbours, and to about 0.03 electron. In our tests such counts followed large changes of a gradient, but not always those of about 10%.", "The remaining notes are on the crystal's structure and ground state.", "At its size, the gap in r²SCAN+rVV10 is typically 20 to 40% too narrow, by our tests, and can be under half the real one."]}, "run_times": {"this_property": ["r²SCAN+rVV10 single point with electric field gradients (5 atoms, 200 k-points): 30 s on 4 vCPUs (Intel Xeon).", "r²SCAN+rVV10 single point (5 atoms, 200 k-points): 41 s on 4 vCPUs (Intel Xeon).", "Together these used 4.7 vCPU-minutes."]}}